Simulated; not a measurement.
{"formula": "Ta5P4", "space_group": "I4/m", "property": "orbital make-up of the electronic states", "method": {"name": "r²SCAN, with Löwdin's projections of the states", "program": "our DFT code", "known_error": "In our tests on 61 crystals, our DFT code and VASP agreed within 0.05 eV on a centre and 1 point on a share nine times in ten, but another choice of orbitals often changes a share by 10 to 60% of itself, and typically moves a centre by 0.1 eV, or by 0.3 for an early metal's d and 0.7 for a metal's p."}, "notes": ["Our DFT code projects the states on free atoms' orbitals, made orthogonal by Löwdin's method, and our own script averages over energy, so counts and shares are approximate.", "A shell's centre is the mean energy of the middle 80% of its filled states, over all its element's atoms, and its marks are the means around their 10% and 90% points. Its count includes its share of the bonds, so a formally empty shell has one too.", "Energies are from the Fermi level, and states are counted down to −17 eV. A shell may have gaps between its marks, so its centre is a mean and needn't be a level. Weight in a distant band can pull a mark far out, and the centre too.", "Densities of states are of both spins, and are converged to about 5%, except beside narrow peaks and in dips. Those at the Fermi level are averaged over about 0.1 eV, so beside a steep edge they take in its tail.", "The rest of the states lies in shells that aren't named, such as most elements' outer s, or in no orbital, as between the atoms. Most metals' empty p shells aren't projected on, so their neighbours' counts and shares take in part of that weight.", "These states are calculated without spin–orbit coupling, which would split Ta 5d."], "structure": {"cell": {"a": 9.647, "c": 3.38}, "sites": [["Ta", "2a", 0, 0, 0], ["Ta", "8h", 0.3015, 0.3703, 0], ["P", "8h", 0.0569, 0.2733, 0]], "relaxed_in": "r²SCAN", "starting_structure": "a calculated one from the Alexandria database"}, "values": {"filled_shells": {"Ta 5d": {"electrons_per_atom": 4.1, "centre_eV": -2.79, "lower_mark_eV": -7.3, "upper_mark_eV": -0.6}, "P 3p": {"electrons_per_atom": 3.6, "centre_eV": -3.85, "lower_mark_eV": -6.1, "upper_mark_eV": -1.5}}, "states_at_the_fermi_level_per_eV_per_atom": 0.3, "mean_states_per_eV_per_atom_in_ranges_from_the_fermi_level": {"−1.5 to 0 eV": 0.63, "−0.3 to 0 eV": 0.36, "0 to 0.3 eV": 0.33, "0 to 1.5 eV": 0.35}, "shares_at_the_fermi_level_percent": {"Ta 5d": 76, "P 3p": 17, "the rest": 7}, "states_at_the_fermi_level_per_eV_per_atom_of_its_element": {"Ta 5d": 0.41, "P 3p": 0.12}}, "ground_state": {"method": "r²SCAN", "program": "our DFT code", "energy_above_hull_meV_per_atom": 160, "magnetic_order": "none"}, "notes_on_the_results": {"notes": ["Within 1.5 eV of the Fermi level the density of states, per eV and atom and averaged over about 0.1 eV, is highest (0.92) at −1.40 eV. It stays above half of that from −2.38 to −0.28 eV, which reaches beyond those 1.5 eV. Within 1.5 eV of the Fermi level it is lowest (0.25) at +0.40 eV."]}, "run_times": {"this_property": ["Our DFT code, r²SCAN single point with density of states (9 atoms, 11×11×11 k-mesh, 21×21×21 k-mesh for the density of states): 89 s on 16 vCPUs (Intel Xeon)."]}}